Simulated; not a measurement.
{"material": "amorphous SiO₂/largely crystalline HfO₂ with an oxide layer of 75% Tl and 25% Ti", "family": "dipole layers between amorphous silica and largely crystalline hafnia", "design": {"dopant": "Tl", "codopant": "Ti", "share": 25}, "added_cations_1e14_per_cm2": {"Ti": 1.81, "Tl": 5.44}, "method": "Learned potentials made this structure. NEP89 quenched the two films, and PET-MAD relaxed them, and then, with every mass set to 25 u, melted the middle of the stack at 5000 K, held it at 3200 K for 4.5 ps, cooled it to 1400 K in 9 ps and then to 100 K, and relaxed it. r²SCAN at 500 eV (PAW, Γ point, dipole correction) then relaxed it for up to 12 steps, towards 0.12 eV/Å. Atoms tagged 0 stayed where the potentials put them, and those tagged 2 moved as one body. The undoped stacks' and crystalline oxides' values were calculated beforehand in the DFT code, with the same PAW files. A threshold shift is the vacuum step of a blank, which is the same stack with a layer of HfO₂, less this stack's.", "check_against_measurements": "This method missed its check: for six elements, differences between mean shifts were 0.32 V off, where 0.25 was allowed and predicting no change gives 0.44. That supports a large change's direction, and not its size. The other quantities are unchecked. Measured with Ti alone, in other stacks: about +0.25 V for 1 nm of its oxide (Maeng et al., Applied Physics Letters 96, 082905, 2010). No measured shift was compared for Tl.", "limits": "There is no silicon channel, gate metal or fixed charge, and the layer was put at the interface by hand. The potentials have no explicit long-range electrostatics. PET-MAD's energies favour large dipoles more than r²SCAN's do, so it probably exaggerates differences between layers. The slab's free faces can set its gap. The melt's height is fixed by an assumed volume for each oxide, which the added thickness mostly repeats.", "note": "This is one small glass. Its step scatters from glass to glass by 0.6 to 1.2 V, depending on the layer, so only the mean of many is a prediction. A state's shares are as the DFT code divides it among the atoms, and another division would give other shares.", "zero_of_the_shifts": "The blank only adds HfO₂ to HfO₂, which should shift nothing, yet its vacuum step lies 0.26 ± 0.05 V from that of the stack with no layer, for an unknown cause. So the zero of these shifts is unsure by about that much, and those from the blank were mostly more negative than the measured ones.", "threshold_shift_of_all_cells_V": {"mean": -0.962, "standard_error": 0.072, "cells": 125, "mean_from_the_stack_with_no_layer": -0.69}, "r2SCAN": {"vacuum_step_hafnia_less_silica_eV": -0.711, "slab_gap_eV": 3.182, "highest_filled_state_shares": {"O": 0.59, "Si": 0.01, "Hf": 0.04, "Ti": 0.01, "Tl": 0.36}, "lowest_empty_state_shares": {"O": 0.29, "Si": 0.02, "Hf": 0.03, "Ti": 0.12, "Tl": 0.53}, "threshold_shift_V": -0.813, "largest_force_left_eV_per_angstrom": 0.07, "dopants": {"Ti": {"effective_coordination_number": 4.14, "oxygen_bond_angstrom": 1.849, "share_of_its_oxygens_on_Si": 0.12, "share_of_its_oxygens_on_Hf": 0.75}, "Tl": {"effective_coordination_number": 4.33, "oxygen_bond_angstrom": 2.71, "share_of_its_oxygens_on_Si": 0.61, "share_of_its_oxygens_on_Hf": 0.7}}, "Si_O_Si_bridges": 42, "oxygens_on_one_Si": 12, "O_O_bonds": 0}, "structure_from_the_learned_potentials": {"cell_angstrom": [10.5, 10.5, 29.0], "elements": "O Si Si O O O Si O O O O Si O Si Si O Si Si O O O Si Si O O O O O O O O O Si O O O Si Si O O O Si O O O O Si O Si O Si O O O O Si O O Si Si O O Si Si O O Si O Si O O O Hf O O Hf O O Hf O O O Hf Hf Hf O O Hf O O Hf O O Hf O O O Hf O O O O O O Hf Hf O O O O O O O O O O O Hf Hf O O O O O O Hf Hf O O Hf O O Hf Hf Hf O O O O Hf O Hf Hf Hf O Ti O O Tl Ti O O O Tl O Tl Tl Tl Tl", "tags": "110111100111101011111011101101111001010000000011000001100111110010010000122122112221122122111222111111122111211212221221112122122211222221111221111111111111111", "positions_angstrom": [[1.259, 2.286, 9.448], [1.793, 8.071, 9.459], [0.545, 3.571, 8.845], [3.107, 2.197, 13.444], [0.27, 4.649, 9.989], [7.225, 2.497, 12.188], [5.483, 1.67, 15.87], [4.433, 6.752, 5.258], [5.133, 9.379, 5.754], [7.509, 10.171, 9.738], [4.857, 5.51, 9.496], [9.596, 5.352, 10.815], [9.14, 9.671, 15.212], [8.955, 9.348, 6.895], [3.338, 0.68, 13.916], [5.259, 4.156, 5.314], [0.668, 7.475, 12.19], [9.994, 8.297, 14.923], [2.115, 7.069, 12.685], [5.056, 10.062, 10.511], [5.41, 3.169, 15.306], [8.358, 6.497, 8.148], [3.559, 10.038, 11.128], [5.387, 1.834, 17.552], [2.494, 0.705, 10.906], [4.256, 7.725, 7.696], [8.794, 6.309, 9.733], [10.068, 6.255, 12.056], [6.817, 6.023, 8.072], [4.401, 0.65, 15.167], [0.619, 8.151, 16.118], [10.494, 8.436, 13.354], [6.002, 0.296, 9.452], [9.848, 2.943, 7.871], [9.446, 10.3, 8.109], [9.242, 2.03, 13.775], [4.066, 5.213, 5.692], [1.025, 1.357, 10.756], [5.896, 3.523, 7.725], [5.955, 1.586, 5.799], [10.474, 4.151, 5.582], [6.244, 3.152, 6.179], [1.408, 8.662, 7.932], [2.59, 8.597, 5.691], [10.284, 9.016, 5.969], [8.441, 7.936, 7.469], [7.255, 2.654, 10.546], [8.549, 1.959, 9.849], [6.064, 0.06, 6.413], [7.864, 3.404, 5.992], [1.165, 8.214, 6.399], [2.559, 4.74, 5.245], [1.379, 4.453, 7.748], [6.995, 4.154, 10.008], [10.318, 0.264, 10.457], [1.242, 4.994, 6.196], [0.971, 6.608, 6.228], [2.455, 6.596, 9.212], [8.504, 3.254, 12.955], [8.987, 0.415, 9.528], [5.984, 1.825, 9.976], [8.947, 4.06, 11.58], [9.262, 3.897, 6.656], [3.867, 6.323, 8.485], [2.977, 8.821, 10.264], [5.434, 0.229, 7.912], [4.122, 8.143, 6.098], [0.62, 8.006, 10.591], [6.134, 4.733, 8.786], [9.126, 5.378, 7.298], [7.634, 10.082, 6.256], [3.843, 5.244, 7.291], [1.089, 2.191, 13.988], [5.473, 7.669, 21.939], [5.471, 10.392, 21.745], [8.931, 10.272, 19.601], [8.972, 7.669, 21.937], [7.224, 5.183, 23.7], [8.878, 1.118, 15.673], [7.406, 1.182, 20.011], [8.975, 10.392, 21.746], [0.222, 2.742, 23.75], [8.972, 3.89, 23.327], [8.799, 5.277, 19.548], [3.466, 2.339, 18.504], [3.721, 5.183, 23.7], [8.97, 2.418, 21.937], [1.803, 10.35, 19.585], [3.721, 7.991, 23.752], [7.222, 2.741, 23.755], [0.909, 7.684, 18.048], [0.2, 1.063, 20.068], [2.934, 3.334, 16.73], [8.974, 9.139, 23.329], [0.223, 7.991, 23.752], [0.223, 10.434, 23.702], [1.872, 1.085, 17.994], [2.181, 5.17, 19.622], [2.436, 8.742, 18.511], [6.871, 0.897, 15.547], [0.152, 4.33, 16.719], [7.172, 6.414, 20.132], [0.064, 9.059, 19.29], [0.221, 5.184, 23.7], [1.973, 3.889, 23.326], [7.475, 2.416, 18.438], [9.292, 3.374, 19.02], [8.366, 4.418, 14.025], [7.222, 10.432, 23.702], [0.238, 1.83, 15.901], [3.529, 1.008, 20.026], [8.974, 5.143, 21.742], [9.051, 0.976, 17.812], [1.973, 10.392, 21.745], [5.473, 5.143, 21.744], [5.473, 2.418, 21.94], [6.948, 4.014, 19.406], [5.473, 3.89, 23.327], [7.222, 6.554, 22.226], [7.705, 9.009, 18.923], [3.575, 5.585, 15.296], [1.415, 4.122, 14.428], [1.973, 2.418, 21.937], [3.972, 3.903, 19.64], [3.722, 2.742, 23.753], [3.722, 1.303, 22.228], [8.775, 5.014, 15.998], [7.223, 7.991, 23.754], [1.971, 5.143, 21.744], [1.973, 9.139, 23.328], [0.277, 6.174, 19.871], [3.736, 6.439, 20.127], [0.221, 6.553, 22.226], [5.473, 9.14, 23.329], [0.221, 1.303, 22.227], [1.972, 7.67, 21.936], [3.722, 10.433, 23.703], [1.999, 5.97, 17.744], [5.168, 5.399, 17.67], [0.249, 2.483, 17.873], [6.718, 5.675, 15.537], [7.221, 1.304, 22.228], [3.722, 6.554, 22.226], [5.44, 5.371, 19.615], [8.153, 3.084, 16.558], [5.162, 4.9, 15.951], [0.66, 2.214, 12.039], [9.133, 6.915, 15.054], [7.0, 8.171, 16.81], [2.014, 4.683, 16.07], [3.902, 10.104, 12.748], [8.71, 6.043, 17.739], [1.613, 3.37, 19.065], [5.312, 9.194, 19.55], [1.834, 0.275, 14.32], [3.329, 4.88, 12.56], [7.34, 6.57, 13.297], [3.098, 8.073, 14.788], [6.83, 10.229, 13.077]]}, "structure_after_r2SCAN": {"cell_angstrom": [10.5, 10.5, 29.0], "elements": "O Si Si O O O Si O O O O Si O Si Si O Si Si O O O Si Si O O O O O O O O O Si O O O Si Si O O O Si O O O O Si O Si O Si O O O O Si O O Si Si O O Si Si O O Si O Si O O O Hf O O Hf O O Hf O O O Hf Hf Hf O O Hf O O Hf O O Hf O O O Hf O O O O O O Hf Hf O O O O O O O O O O O Hf Hf O O O O O O Hf Hf O O Hf O O Hf Hf Hf O O O O Hf O Hf Hf Hf O Ti O O Tl Ti O O O Tl O Tl Tl Tl Tl", "tags": "110111100111101011111011101101111001010000000011000001100111110010010000122122112221122122111222111111122111211212221221112122122211222221111221111111111111111", "positions_angstrom": [[1.244, 2.262, 9.41], [1.777, 8.057, 9.444], [0.545, 3.571, 8.845], [2.937, 2.249, 13.366], [0.302, 4.661, 9.985], [7.132, 2.534, 12.114], [5.244, 1.814, 15.708], [4.433, 6.752, 5.258], [5.133, 9.379, 5.754], [7.464, 10.145, 9.726], [4.86, 5.518, 9.495], [9.614, 5.365, 10.795], [8.845, 9.776, 15.025], [8.955, 9.348, 6.895], [3.155, 0.736, 13.842], [5.259, 4.156, 5.314], [0.556, 7.588, 12.139], [9.707, 8.408, 14.726], [1.998, 7.296, 12.716], [5.0, 10.053, 10.508], [5.138, 3.294, 15.111], [8.358, 6.497, 8.148], [3.498, 10.017, 11.12], [5.147, 2.01, 17.375], [2.406, 0.646, 10.864], [4.256, 7.725, 7.696], [8.805, 6.316, 9.719], [10.084, 6.264, 12.031], [6.817, 6.023, 8.072], [4.146, 0.742, 15.148], [0.3, 8.246, 15.936], [10.241, 8.575, 13.177], [5.959, 0.274, 9.455], [9.848, 2.943, 7.871], [9.446, 10.3, 8.109], [9.13, 2.117, 13.663], [4.066, 5.213, 5.692], [0.964, 1.34, 10.714], [5.896, 3.523, 7.725], [5.955, 1.586, 5.799], [10.474, 4.151, 5.582], [6.244, 3.152, 6.179], [1.408, 8.662, 7.932], [2.59, 8.597, 5.691], [10.284, 9.016, 5.969], [8.441, 7.936, 7.469], [7.188, 2.629, 10.485], [8.486, 1.938, 9.797], [6.064, 0.06, 6.413], [7.864, 3.404, 5.992], [1.165, 8.214, 6.399], [2.559, 4.74, 5.245], [1.379, 4.453, 7.748], [6.99, 4.146, 9.989], [10.255, 0.246, 10.453], [1.242, 4.994, 6.196], [0.971, 6.608, 6.228], [2.441, 6.582, 9.191], [8.39, 3.322, 12.849], [8.938, 0.393, 9.52], [5.914, 1.811, 9.939], [8.944, 4.071, 11.512], [9.262, 3.897, 6.656], [3.867, 6.323, 8.485], [2.967, 8.764, 10.278], [5.434, 0.229, 7.912], [4.122, 8.143, 6.098], [0.558, 8.031, 10.516], [6.134, 4.733, 8.786], [9.126, 5.378, 7.298], [7.634, 10.082, 6.256], [3.843, 5.244, 7.291], [0.909, 2.242, 13.909], [5.134, 7.852, 21.679], [5.133, 10.575, 21.486], [8.587, 10.422, 19.359], [8.634, 7.852, 21.678], [6.886, 5.366, 23.44], [8.632, 1.225, 15.517], [7.074, 1.352, 19.776], [8.636, 10.575, 21.486], [-0.117, 2.925, 23.49], [8.634, 4.073, 23.067], [8.467, 5.461, 19.312], [3.176, 2.48, 18.278], [3.383, 5.366, 23.441], [8.632, 2.601, 21.678], [1.476, 10.484, 19.345], [3.383, 8.174, 23.493], [6.883, 2.924, 23.496], [0.533, 7.79, 17.88], [-0.128, 1.251, 19.776], [2.63, 3.448, 16.498], [8.635, 9.322, 23.069], [-0.116, 8.174, 23.492], [-0.115, 10.617, 23.443], [1.607, 1.209, 17.773], [1.885, 5.318, 19.378], [2.078, 8.84, 18.333], [6.629, 1.055, 15.33], [-0.138, 4.446, 16.499], [6.844, 6.618, 19.869], [-0.285, 9.223, 19.07], [-0.117, 5.367, 23.441], [1.634, 4.072, 23.067], [7.177, 2.607, 18.235], [8.99, 3.569, 18.808], [8.146, 4.509, 13.864], [6.884, 10.615, 23.443], [-0.002, 1.904, 15.784], [3.214, 1.165, 19.796], [8.636, 5.326, 21.483], [8.731, 1.133, 17.617], [1.635, 10.575, 21.486], [5.134, 5.326, 21.484], [5.134, 2.601, 21.68], [6.64, 4.22, 19.162], [5.134, 4.073, 23.068], [6.883, 6.737, 21.967], [7.369, 9.193, 18.608], [3.286, 5.681, 15.062], [1.14, 4.208, 14.218], [1.634, 2.6, 21.678], [3.678, 4.086, 19.353], [3.384, 2.925, 23.493], [3.384, 1.486, 21.969], [8.522, 5.144, 15.802], [6.884, 8.174, 23.494], [1.633, 5.326, 21.484], [1.634, 9.322, 23.068], [-0.037, 6.363, 19.627], [3.409, 6.612, 19.866], [-0.117, 6.736, 21.966], [5.135, 9.322, 23.069], [-0.118, 1.486, 21.968], [1.633, 7.852, 21.676], [3.384, 10.616, 23.444], [1.674, 6.103, 17.513], [4.89, 5.619, 17.405], [-0.042, 2.594, 17.732], [6.446, 5.8, 15.273], [6.883, 1.486, 21.969], [3.383, 6.737, 21.966], [5.124, 5.57, 19.356], [7.87, 3.23, 16.362], [4.892, 5.043, 15.708], [0.561, 2.234, 11.951], [8.839, 7.033, 14.802], [6.661, 8.308, 16.517], [1.724, 4.81, 15.854], [3.812, 10.143, 12.738], [8.47, 6.253, 17.505], [1.341, 3.501, 18.858], [4.964, 9.42, 19.248], [1.648, 0.305, 14.2], [2.962, 4.951, 12.401], [7.11, 6.608, 13.01], [2.867, 8.239, 14.903], [6.662, 10.204, 13.004]]}, "run_times": ["melt and quench of 2 cells with the learned potential PET-MAD, 64 runs (159 atoms): 1,997 to 5,311 s each on 4 vCPUs (AMD EPYC, Intel Xeon).", "r²SCAN relaxation, 125 runs (159 atoms): 112 to 1,273 s each on 16 vCPUs (AMD EPYC, Intel Xeon).", "HSE06 single point, 4 runs (159 atoms): 459 to 720 s each on 16 vCPUs (AMD EPYC)."]}